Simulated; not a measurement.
{"subject": "Segregation of Ga to the coincidence interface of Cu(111) with Ta-terminated trigonal Ta2N(0001)", "series": ["Guests at the coincidence interface of Cu(111) with Ta-terminated trigonal Ta2N(0001), in which the guest changes", "Ga at the interfaces of Cu (fcc), in which the other material or the faces that meet changes"], "method": "Plane-wave PAW r²SCAN, at a cutoff of 510 eV, with no spin–orbit coupling, zero-point energy or entropy. The periodic cell has 145 sites and one guest for every 0.72 nm² of the interface, 9.1 Å from its images. Its size is fixed, and its second interface, whose atoms are held, is 14.7 Å away across the Cu. The learned potential PET-MAD proposed forms at the interface from 25 starts. r²SCAN relaxed 7 of those forms, mostly the likeliest to be lowest. The perfect crystal, in a cell of 108 sites, was searched likewise. The starts had the guest both on sites and in holes, and an atom that it replaces goes to the perfect crystal. A guest beside a vacancy wasn't tried, and a large one may lie lower there. Nor was it tried on the sites of the Ta2N or inside that, where it may lie lower. Relaxations ran to 0.015 eV/Å, looser than the program's default, on 6 k-points with a Gaussian smearing of 0.25 eV. Each energy is a single point on 34 k-points, at a smearing of 0.15 eV, with a search for lower electronic states, extrapolated to no smearing. In those the program solves a few k-points and interpolates to the rest, which isn't its default, and the search's trials take a coarser mesh. The other cells' meshes are about as dense. The other methods are such single points on r²SCAN's lowest structures, scaled to their own volume of Cu: PBEsol (480 eV, lengths × 0.9964) and RPBE (480 eV, lengths × 1.0269). Neighbours are an element's atoms up to 1.25 times as far as its nearest. A segregation energy is a form's energy less that of the guest's lowest form in the perfect crystal, so a negative one means that the interface binds it. Whether the guest would dissolve or precipitate isn't tested.", "known_errors": "In our tests on 6 cases at interfaces, twice the area moved the lowest segregation energy by 0.04 eV on average (8% of the mean size, and at most 0.11 eV), and the change in the work of separation by 0.07 eV on average (8% of the mean size, and at most 0.18 eV). Harder searches on other potentials found a form over 0.05 eV lower, in the bulk or at the interface, in none of 20 random cases, and on the faces in 4 of 20. None of those tests had a compound wire or SiO2. ", "lab_check": "Too few measurements could be compared to pass or fail our segregation energies at interfaces. Against the only one, a loosely measured enthalpy at Al's interface with Al₂O₃, r²SCAN bound the guest too weakly, by 57% of the measured size.", "clean_interface": {"method": "r²SCAN", "surface_cells_of_wire_and_partner": [13, 9], "angle_between_their_shortest_lattice_vectors_deg": 13.9, "wire_strain_percent": 0, "partner_principal_strains_percent": [-1.2, -1.2], "wire_thickness_A": 14.7, "partner_thickness_A": 9.8, "wire_atoms_in_a_full_layer": 13, "wire_atoms_added_at_the_interface": 0, "wires_outer_layers": [{"atoms": 13, "spacing_from_the_partners_first_layer_A": 2.23}], "pairs_across_the_interface": {"Cu-N": {"shortest_A": 3.5}, "Cu-Ta": {"shortest_A": 2.48, "within_3.62_A": {"pairs_per_nm2": 51.4, "mean_A": 2.85}}}, "work_of_separation_J_m2": 3.96, "work_of_parting_one_layer_within_the_wire_J_m2": 2.92, "found_by": "learned potentials' searches over translations and the number of the wire's atoms, with the lowest forms relaxed in r²SCAN. The orientation and termination were chosen, and the interface was kept sharp."}, "in_the_perfect_crystal": [{"form": "in place of Cu", "r²SCAN": {"site_without_the_guest": {"neighbours": "12 Cu at a mean 2.53 Å", "Voronoi_volume_A3": 11.4}, "guest_to_neighbours_A": {"Cu": [2.55, 2.55, 2.55, 2.55, 2.55, 2.55, 2.55, 2.55, 2.55, 2.55, 2.55, 2.55]}, "guest_Voronoi_volume_A3": 11.7, "largest_move_of_the_host_A": 0.02, "guest_Bader_charge_e": 0.27}}], "at_the_interface": [{"form": "in place of Cu, 1.0 Å from the plane", "such_places_per_nm2": 4.17, "r²SCAN": {"site_without_the_guest": {"neighbours": "8 Cu at a mean 2.52 Å and 3 Ta at a mean 2.79 Å", "Voronoi_volume_A3": 12.6}, "guest_to_neighbours_A": {"Cu": [2.4, 2.47, 2.49, 2.55, 2.55, 2.55, 2.57, 2.64, 3.0], "Ta": [2.72, 2.82, 3.01]}, "guest_Voronoi_volume_A3": 12.8, "largest_move_of_the_host_A": 0.05, "guest_Bader_charge_e": -0.03, "segregation_energy_eV": -0.16}}, {"form": "in place of Cu, 1.1 Å from the plane", "such_places_per_nm2": 4.17, "r²SCAN": {"site_without_the_guest": {"neighbours": "8 Cu at a mean 2.52 Å and 3 Ta at a mean 2.82 Å", "Voronoi_volume_A3": 12.5}, "guest_to_neighbours_A": {"Cu": [2.39, 2.46, 2.51, 2.52, 2.53, 2.56, 2.57, 2.68], "Ta": [2.73, 2.83, 3.01]}, "guest_Voronoi_volume_A3": 12.8, "largest_move_of_the_host_A": 0.04, "guest_Bader_charge_e": 0.01, "segregation_energy_eV": -0.15}}, {"form": "in place of Cu, 1.1 Å from the plane (the roomiest site)", "such_places_per_nm2": 4.17, "r²SCAN": {"site_without_the_guest": {"neighbours": "9 Cu at a mean 2.56 Å and 2 Ta at a mean 2.74 Å", "Voronoi_volume_A3": 12.6}, "guest_to_neighbours_A": {"Cu": [2.43, 2.45, 2.45, 2.51, 2.52, 2.53, 2.54, 2.79], "Ta": [2.66, 2.89, 3.23]}, "guest_Voronoi_volume_A3": 12.9, "largest_move_of_the_host_A": 0.11, "guest_Bader_charge_e": 0.04, "segregation_energy_eV": -0.1}}, {"form": "in place of Cu, 1.1 Å from the plane", "such_places_per_nm2": 4.17, "r²SCAN": {"site_without_the_guest": {"neighbours": "9 Cu at a mean 2.57 Å and 2 Ta at a mean 2.71 Å", "Voronoi_volume_A3": 12.6}, "guest_to_neighbours_A": {"Cu": [2.41, 2.44, 2.46, 2.48, 2.52, 2.54, 2.68, 2.7], "Ta": [2.63, 2.89, 3.19]}, "guest_Voronoi_volume_A3": 12.8, "largest_move_of_the_host_A": 0.12, "guest_Bader_charge_e": -0.01, "segregation_energy_eV": -0.09}}, {"form": "in place of Cu, 3.1 Å from the plane", "such_places_per_nm2": 1.39, "r²SCAN": {"site_without_the_guest": {"neighbours": "12 Cu at a mean 2.55 Å", "Voronoi_volume_A3": 11.8}, "guest_to_neighbours_A": {"Cu": [2.55, 2.55, 2.55, 2.57, 2.57, 2.57, 2.57, 2.57, 2.58, 2.59, 2.59, 2.6]}, "guest_Voronoi_volume_A3": 12.0, "largest_move_of_the_host_A": 0.04, "guest_Bader_charge_e": 0.25, "segregation_energy_eV": -0.08}}, {"form": "in place of Cu, 3.1 Å from the plane", "such_places_per_nm2": 4.17, "r²SCAN": {"site_without_the_guest": {"neighbours": "12 Cu at a mean 2.55 Å", "Voronoi_volume_A3": 11.7}, "guest_to_neighbours_A": {"Cu": [2.46, 2.52, 2.52, 2.53, 2.55, 2.57, 2.58, 2.59, 2.61, 2.63, 2.64, 2.7]}, "guest_Voronoi_volume_A3": 12.0, "largest_move_of_the_host_A": 0.06, "guest_Bader_charge_e": 0.25, "segregation_energy_eV": -0.03}}, {"form": "in place of Cu, 1.5 Å from the plane (the tightest site)", "such_places_per_nm2": 1.39, "r²SCAN": {"site_without_the_guest": {"neighbours": "9 Cu at a mean 2.44 Å and 1 Ta at a mean 2.48 Å", "Voronoi_volume_A3": 11.2}, "guest_to_neighbours_A": {"Cu": [2.37, 2.37, 2.37, 2.49, 2.49, 2.49, 2.51, 2.51, 2.51], "Ta": [2.55]}, "guest_Voronoi_volume_A3": 11.4, "largest_move_of_the_host_A": 0.05, "guest_Bader_charge_e": 0.08, "segregation_energy_eV": 0.01}}], "lowest_form": {"segregation_energy_eV": {"r²SCAN": -0.16, "PBEsol": -0.13, "RPBE": -0.14}, "agreement": "The methods agree on the sign. In r²SCAN, PBEsol and RPBE the interface binds the guest. They span 0.03 eV, or 19% of the largest."}, "cohesion": {"method": "The cell is parted between its two materials by 13 Å of vacuum, with a dipole correction, and relaxed. The change in the work of separation is the guest's energy on the faces less that in its lowest form at the interface (Rice and Wang's measure), so a positive one strengthens it and a negative one embrittles it. This is ideal brittle parting, with no plasticity, and it matters only as far as the guest gathers there. r²SCAN relaxed 3 of the potential's forms on the faces. The two materials stay joined at the cell's second interface.", "lab_check": "This sort missed its lab check, of the sign of a guest's effect on adhesion. With the guest in the lowest form that counted on either face, r²SCAN (in some cases r²SCAN+rVV10) had the right sign in 12 of 13 cases where it lowers a measured adhesion, and in 6 of 11 where it raises one (3 of 11 before we found values on oxides' faces unsound, and stopped counting them). With the guest kept on the wire's face those were 9 of 13 and 9 of 11. Most of the measurements are loose, and a bare face can be far more reactive than a real one.", "doubts": ["Some of these results are doubtful; see the notes after them."], "with_the_guest_on_the_face_of_the_wire": {"form": "in place of Cu, 0.2 Å beyond the outermost plane of the face of Cu", "r²SCAN": {"site_without_the_guest": {"neighbours": "9 Cu at a mean 2.52 Å"}, "guest_to_neighbours_A": {"Cu": [2.54, 2.54, 2.54, 2.54, 2.54, 2.54, 2.69, 2.69, 2.7]}, "largest_move_of_the_host_A": 0.03, "guest_Bader_charge_e": 0.19, "change_in_work_function_eV": 0.0, "segregation_energy_eV": -0.46}, "change_in_work_of_separation_eV_per_guest": {"r²SCAN": -0.3, "PBEsol": -0.32, "RPBE": -0.22}, "at_this_coverage": {"r²SCAN": {"J_m2": -0.07, "percent_of_the_clean_work": -1.7}}, "agreement": "The methods agree on the sign. In r²SCAN, PBEsol and RPBE it lowers the work of separation of the interface. They span 0.10 eV, or 31% of the largest."}, "with_the_guest_on_the_face_of_the_other_material": {"form": "added, 2.0 Å beyond the outermost plane of the face of Ta2N", "r²SCAN": {"guest_to_neighbours_A": {"Ta": [2.69, 2.69, 2.7]}, "largest_move_of_the_host_A": 0.04, "guest_Bader_charge_e": -0.42, "change_in_work_function_eV": -0.1, "segregation_energy_eV": -0.18}, "change_in_work_of_separation_eV_per_guest": {"r²SCAN": -0.02, "PBEsol": -0.06}, "at_this_coverage": {"r²SCAN": {"J_m2": 0.0, "percent_of_the_clean_work": -0.1}}}, "notes_on_the_results": {"doubts": ["The clean Cu parts more easily within itself, so this isn't where the joint would break, and its own atoms may also gain by staying on the other face."]}}, "structure": {"about": "The lowest form at the interface, relaxed in r²SCAN, in Å, from the guest outwards. The interface is normal to z.", "cell": [[8.849, 2.19, 0.0], [-6.321, 6.569, 0.0], [0.0, 0.0, 24.458]], "atoms": "Ga 0.00 0.00 0.00; Cu -1.43 -1.93 0.02; Cu -1.48 1.98 0.00; Cu -0.03 -1.37 -2.08; Cu 2.53 0.28 0.07; Cu 1.19 0.88 -2.07; Cu 1.59 -2.00 -0.01; Cu 1.03 2.35 0.06; Cu -1.37 0.78 -2.12; Ta 1.19 0.90 2.28; Ta -1.72 0.18 2.22; Cu -3.00 0.03 -0.03; Ta 0.31 -2.01 2.22; Cu 2.55 -1.29 -2.12; N -0.07 -0.32 3.56; Cu -2.63 -1.35 -2.12; Cu -0.13 3.04 -2.06; Cu 0.02 -3.86 -0.04; Ta -0.89 3.11 2.23; Ta 3.27 -1.27 2.22; Cu -1.36 -3.49 -2.12; Cu 1.19 -3.48 -2.24; Cu 3.72 0.92 -2.06; Cu 1.19 -0.58 -4.16; Ta -2.60 -2.75 2.26; Cu -1.33 -0.61 -4.18; Cu -0.07 1.60 -4.16; Cu 2.38 3.12 -2.12; N 0.76 2.60 3.55; Cu -3.88 2.31 -0.37; N -2.19 1.88 3.50; Cu -2.57 3.03 -2.23; Cu -3.91 0.84 -2.24; N 2.88 0.41 3.55; Cu 3.99 -2.32 -0.03; N -3.01 -1.04 3.52; N 2.03 -2.52 3.50; N -0.91 -3.25 3.52; Cu 4.89 0.00 0.04; Ta -3.87 2.36 2.12; Ta -0.50 1.39 4.81; Cu -0.09 -2.78 -4.21; Cu 2.45 1.60 -4.16; Ta 1.61 -0.81 4.81; Cu -2.59 1.59 -4.22; Ta -1.34 -1.54 4.81; Ta -4.71 -0.60 2.22; Cu -5.40 0.43 -0.01; Cu 5.01 -1.32 -2.11; Cu 2.46 -2.76 -4.22; Cu 3.73 -0.57 -4.18; Cu -2.61 -2.78 -4.19; Cu -3.86 -0.61 -4.21; Cu 1.17 3.79 -4.18; Ta 2.46 2.12 4.81; Ta -3.44 0.66 4.78; Ta 0.77 -3.73 4.78; Cu -0.07 0.15 -6.26; N -5.12 1.15 3.50; N 4.97 -1.77 3.52; Ta 4.56 -0.07 4.81; Cu 1.19 -2.03 -6.26; Cu 6.40 -2.04 0.04; Cu -1.34 -2.04 -6.25; Cu 2.45 0.15 -6.25; Ta 3.71 -3.00 4.79; Cu -2.60 0.15 -6.26; Cu 1.20 2.33 -6.26; Cu -1.33 2.34 -6.26; Cu -5.15 1.59 -4.23; Cu 4.99 -2.77 -4.20; Ta 1.19 0.89 7.15; Ta -6.83 1.59 2.22; Ta -1.76 0.15 7.16; Ta 0.35 -2.04 7.16; Cu 3.71 -2.04 -6.25; Cu -3.87 2.34 -6.25; Ta -0.91 3.08 7.16; Ta 3.31 -1.31 7.16; Cu 4.98 0.14 -6.26; Cu -5.14 0.14 -6.26; Ta -2.60 -2.76 7.18; N -0.07 -0.33 8.41; Cu -0.06 -1.30 -8.32; Ta -3.86 2.35 7.15; Cu -1.34 0.88 -8.34; Cu 1.19 0.88 -8.37; Ta 6.67 -2.26 4.81; Ta -4.70 -0.57 7.16; Cu -2.60 -1.29 -8.29; Cu 2.46 -1.31 -8.34; N 0.77 2.59 8.41; Cu -0.07 3.05 -8.32; N -2.17 1.85 8.42; N 2.89 0.40 8.41; N 2.04 -2.51 8.42; N -3.03 -1.08 8.46; Cu 6.25 -2.05 -6.26; Cu -1.32 -3.51 -8.29; Cu 1.21 -3.50 -8.31; N -0.92 -3.23 8.46; Cu 3.71 0.89 -8.32; Cu -3.87 0.90 -8.31; Cu 2.46 3.07 -8.34; Cu -2.61 3.06 -8.31; Cu -6.40 2.33 -6.26; Cu 4.97 -1.31 -8.29; Ta -0.48 1.38 9.72; Ta 1.61 -0.81 9.72; N -5.13 1.13 8.42; Ta -1.33 -1.49 9.77; N 5.01 -1.79 8.46; Ta -6.81 1.62 7.16; Ta 2.46 2.09 9.72; Ta -3.45 0.65 9.72; Ta 0.79 -3.73 9.72; Cu -1.29 -0.62 -10.38; Cu 1.25 -0.59 -10.45; Cu -0.11 1.58 -10.45; Cu -0.02 -2.81 -10.32; Ta 4.51 -0.11 9.77; Ta 3.72 -3.02 9.72; Cu -2.61 1.61 -10.41; Cu 2.44 1.67 -10.45; Cu -2.60 -2.76 -10.25; Cu -3.84 -0.51 -10.32; Cu 3.74 -0.51 -10.37; Cu 2.47 -2.77 -10.42; Cu 1.13 3.79 -10.37; Cu -5.13 1.63 -10.41; Cu 4.92 -2.78 -10.32; Cu 0.05 -0.01 11.90; Ta 6.72 -2.31 9.77; Cu 0.99 2.33 11.90; Cu 2.55 0.34 11.90; Cu 1.16 -2.18 11.94; Cu -2.35 0.15 11.98; Cu -1.45 2.45 11.94; Cu -1.28 -2.27 12.15; Cu 3.61 -1.82 11.98; Cu -3.86 2.35 11.90; Cu -4.98 0.20 11.94; Cu 5.17 0.32 12.15; Cu 6.02 -1.96 12.15; Cu -6.52 2.14 11.98"}, "run_times": ["relaxations with the learned potential PET-MAD, which propose the guest's sites, 3 runs (108 to 145 atoms): 115 to 162 s each on 16 vCPUs (AMD EPYC, Intel Xeon).", "r²SCAN relaxation, 4 runs (108 to 109 atoms): 95 to 191 s each on 8 vCPUs (AMD EPYC).", "r²SCAN single point, with a search for lower electronic states, in the DFT code, 2 runs (108 to 145 atoms): 36 to 105 s each on one H200.", "r²SCAN single point, with a search for lower electronic states, in the DFT code, 9 runs (108 to 145 atoms): 513 to 5,102 s each on 16 vCPUs (AMD EPYC, AMD EPYC 9755, Intel Xeon 6975P-C, Intel Xeon Platinum 8259CL, Intel Xeon Platinum 8488C).", "PBEsol stresses of the perfect crystal, for its lattice, in the DFT code (1 atoms): 4 s on 16 vCPUs (AMD EPYC).", "PBEsol single point, with a search for lower electronic states, in the DFT code, 2 runs (108 to 145 atoms): 470 to 1,084 s each on 16 vCPUs (AMD EPYC, Intel Xeon).", "PBEsol single point, with a search for lower electronic states, in the DFT code, 2 runs (108 to 145 atoms): 22 to 41 s each on one H200.", "RPBE stresses of the perfect crystal, for its lattice, in the DFT code (1 atoms): 5 s on 16 vCPUs (AMD EPYC).", "RPBE single point, with a search for lower electronic states, in the DFT code, 2 runs (108 to 145 atoms): 606 to 978 s each on 16 vCPUs (AMD EPYC, Intel Xeon).", "RPBE single point, with a search for lower electronic states, in the DFT code, 4 runs (108 to 146 atoms): 30 to 55 s each on one H100.", "r²SCAN relaxation, in which at least one calculation stopped for want of memory: 472 s on 8 vCPUs (AMD EPYC).", "r²SCAN relaxation, 2 runs (145 atoms): 14 to 30 s each on one H200.", "r²SCAN relaxation, 7 runs (145 atoms): 355 to 926 s each on 16 vCPUs (AMD EPYC, Intel Xeon).", "r²SCAN relaxation, 5 runs (145 to 146 atoms): 15 to 25 s each on one H100.", "PBEsol single point, with a search for lower electronic states, in the DFT code, 3 runs (145 to 146 atoms): 33 to 46 s each on one H100.", "r²SCAN single point, with a search for lower electronic states, in the DFT code, 2 runs (145 to 146 atoms): 91 to 103 s each on one H100.", "RPBE single point, with a search for lower electronic states, in the DFT code (145 atoms): 56 s on one H200."]}